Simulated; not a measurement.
{"formula": "VNiPt", "space_group": "Pmmn", "property": "electric field gradients and quadrupole couplings", "method": {"name": "r²SCAN", "program": "our DFT code", "known_error": "These runs use's own PAW data, which differ from the ground state's."}, "notes": ["The gradients are for atoms at rest. Vzz is the tensor's principal value of largest size. A coupling is the size of eQVzz/h, for the isotope's tabulated quadrupole moment Q (Stone, IAEA, INDC(NDS)-0833, 2021).", "Spin–orbit coupling is left out, which can move the gradients at and beside Pt. In our tests it moved some heavy elements' by next to nothing, and Bi's in Bi₂Se₃ by over half.", "We haven't compared a gradient at Pt with measurement, so the known error doesn't cover it."], "caution": "Some of these results are doubtful; see the notes after them.", "values": {"sites": {"V": {"Vzz_1e21_V_per_m2": 1.23, "asymmetry": 0.1, "isotope": "51V", "quadrupole_coupling_size_MHz": 1.55, "highest_NQR_line_MHz": 0.331}, "Ni": {"Vzz_1e21_V_per_m2": 1.94, "asymmetry": 0.64, "isotope": "61Ni", "quadrupole_coupling_size_MHz": 7.6, "highest_NQR_line_MHz": 4.05}, "Pt": {"Vzz_1e21_V_per_m2": 17.4, "asymmetry": 0.29, "Vzz_axis": "along b"}}}, "structure": {"origin_choice": 2, "cell": {"a": 2.661, "b": 3.615, "c": 8.046}, "sites": [["V", "2a", 0.25, 0.25, 0.2272], ["Ni", "2a", 0.25, 0.25, 0.9314], ["Pt", "2a", 0.25, 0.25, 0.6076]], "relaxed_in": "r²SCAN", "starting_structure": "a calculated one from the Open Quantum Materials Database"}, "ground_state": {"method": "r²SCAN", "program": "our DFT code", "energy_above_hull_meV_per_atom": 63, "magnetic_order": "none", "kind_of_order_is_decided_in_this_method": false}, "notes_on_the_results": {"notes": ["By Löwdin's projections in our DFT code, Pt's d orbitals hold 8.92 electrons, and dxy + dx²−y² − (dxz + dyz)/2 − dz² is 0.00, with z along the axis of Vzz. These counts move charge from anions to cations, so they compare only between sites with like neighbours, and to about 0.03 electron. A positive imbalance makes Vzz more positive, but uneven p orbitals, which aren't counted, often outweigh it.", "The gradient at Pt is what is left of large parts that cancel.", "The gradient at Ni is less sure than the known error says. In our repeats of gradients over 0.3 × 10²¹ V/m² that passed our other checks, our DFT code's and VASP's sizes differed by over a quarter at 17 of 48 sites of Ni, against 4% of the sites of most other elements.", "At V and Ni, a coarser mesh of k-points may change the gradient by up to a quarter, or by 0.04 × 10²¹ V/m² where it is small.", "The remaining notes are on the crystal's structure and ground state.", "Another structure of this formula, one from OQMD in space group Imm2, lies 36 meV per atom below the crystal."]}, "run_times": {"this_property": ["Our DFT code, r²SCAN single point with electric field gradients (6 atoms, 4,928 k-points): 1.8 min on 4 vCPUs (Intel Xeon).", "Our DFT code, r²SCAN single point with electric field gradients on a coarser k-mesh as a check (6 atoms, 2,376 k-points): 52 s on 4 vCPUs (Intel Xeon).", "Our DFT code, r²SCAN single point (6 atoms, 1,120 k-points): 57 s on 4 vCPUs (Intel Xeon).", "Together these used 14 vCPU-minutes."]}}